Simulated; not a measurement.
{"formula": "Ca3PdP2", "space_group": "Pnma", "property": "relaxed structure and formation energy", "method": {"name": "r²SCAN", "program": "dft", "known_error": "On compounds other than oxides and halides in our tests, it missed measured formation enthalpies by 0.06 eV per atom and volumes by 1.6% on average. Its competing phases and elements may have used any of our builds. Put on one zero, their energies agreed within 0.13 meV per atom in nine of ten, but about one magnetic run in fifty ended in another state."}, "notes": ["A learned potential took the relaxation's first steps, and DFT finished it. No distortion of lower symmetry was looked for, except any that an order of spins or orbitals brings, so the crystal may be unstable against one.", "The hull is built from a list of measured and predicted phases of these elements, in the same method. Most of those were relaxed by a learned potential and then loosely by DFT, which in a few left the potential's cell as it was.", "In our tests the cohesive energies of 22 transition metals missed by 0.4 eV per atom on average, and a compound carries its elements' errors in proportion.", "A label such as Ca1 counts that element's sites, in the structure's order.", "The formation energy is relative to fcc Ca, fcc Pd (ferromagnetic in r²SCAN, unlike the real metal; the moments lower that metal by about 10 meV per Pd atom) and black P (measured enthalpies usually start from red P or else from white P, which lies higher).", "Our list of phases has no other structure of this formula, so none was compared."], "caution": "Some of these results are doubtful; see the notes after them.", "structure": {"cell": {"a": 11.334, "b": 4.234, "c": 11.33}, "sites": [["Ca", "4c", 0.0546, 0.25, 0.1228], ["Ca", "4c", 0.2107, 0.25, 0.8093], ["Ca", "4c", 0.3787, 0.25, 0.0542], ["Pd", "4c", 0.1285, 0.25, 0.3667], ["P", "4c", 0.3106, 0.25, 0.4918], ["P", "4c", 0.4836, 0.25, 0.8121]], "relaxed_in": "r²SCAN", "before_relaxation": {"source": "a calculated one from the Alexandria database", "space_group": "Pnma", "cell": {"a": 11.364, "b": 4.248, "c": 11.389}, "sites": [["Ca", "4c", 0.0551, 0.25, 0.1221], ["Ca", "4c", 0.2086, 0.25, 0.81], ["Ca", "4c", 0.3785, 0.25, 0.0547], ["Pd", "4c", 0.1287, 0.25, 0.3664], ["P", "4c", 0.311, 0.25, 0.4918], ["P", "4c", 0.4827, 0.25, 0.8118]]}}, "values": {"formation_energy_eV_per_atom": -1.195, "energy_above_hull_meV_per_atom": 11, "cohesive_energy_eV_per_atom": 4.05, "band_gap_eV": 0.38, "gap_is_direct": false, "least_direct_gap_eV": 0.41, "density_g_per_cm3": 3.53, "volume_Å3_per_atom": 22.65, "magnetic_order": "none", "dimensions_of_bonding": 3, "is_polar": false, "nearest_neighbours_Å": {"Pd–P": 2.5, "Ca–Pd": 2.87}, "neighbours": {"Ca1": "1 Pd at 2.89 Å, 5 P (2 at 3.00, 2 at 3.04 and 1 at 3.06 Å) and 5 Ca (2 at 3.71 and 3 at 3.76 Å)", "Ca2": "2 Pd at 2.87 Å, 4 P (1 at 2.92, 2 at 2.97 and 1 at 3.09 Å) and 5 Ca (1 at 3.37, 2 at 3.72 and 2 at 3.76 Å)", "Ca3": "3 Pd (1 at 2.97 and 2 at 3.00 Å), 5 P (1 at 2.99, 2 at 3.04 and 2 at 3.10 Å) and 6 Ca at 3.37 to 3.76 Å", "Pd": "3 P (1 at 2.50 and 2 at 2.55 Å) and 6 Ca at 2.87 to 3.00 Å", "P1": "1 Pd at 2.50 Å and 7 Ca at 2.97 to 3.10 Å", "P2": "2 Pd at 2.55 Å (113° apart) and 7 Ca at 2.92 to 3.09 Å"}, "lowest_mixture_of_other_formulas": [{"formula": "Ca3P2", "space_group": "C2/m", "share_of_atoms": 0.625, "formation_energy_eV_per_atom": -1.334, "structure_is_from": "OQMD"}, {"formula": "CaPdP", "space_group": "Pmc2_1", "share_of_atoms": 0.25, "formation_energy_eV_per_atom": -1.133, "structure_is_by_analogy": true}, {"formula": "CaPd2", "space_group": "Fd-3m", "share_of_atoms": 0.125, "formation_energy_eV_per_atom": -0.716, "structure_is_from": "the Materials Project"}], "energy_above_that_mixture_meV_per_atom": 11}, "notes_on_the_results": {"notes": ["With a gap as narrow as this crystal's, r²SCAN can put the wrong valley lowest, as it does in Ge.", "Through its 5 P, Ca1 shares edges with 9 Ca and 1 Pd, and corners with 12 Ca (Ca–P–Ca 81 to 155°) and 5 Pd. Through its 4 P, Ca2 shares a face with 1 Ca, edges with 3 Ca and 2 Pd, and corners with 15 Ca (Ca–P–Ca 77 to 153°) and 2 Pd. Through its 5 P, Ca3 shares a face with 1 Ca, edges with 6 Ca and 3 Pd, and corners with 15 Ca (Ca–P–Ca 77 to 155°) and 2 Pd. Through its 3 P, Pd shares edges with 6 Ca, and corners with 9 Ca and 2 Pd (Pd–P–Pd 113°).", "The relaxed crystal is itself among the listed phases, one from Alexandria.", "No moments survive from a start with parallel spins.", "The band gap is indirect, from a point near k = (0, 0, 0.33) to a point near k = (0.37, 0, 0). At their nearest, the two edges' k-points lie 0.28 Å⁻¹ apart. The least direct gap lies at a point near k = (0.28, 0, 0). Here k is in the reciprocal axes of the conventional cell.", "In r²SCAN, a gap as narrow as this crystal's is often half the real one, or less."]}, "run_times": {"relaxation_and_ground_state": ["The learned potential PET-MAD, first guess at the structure, which DFT may not use (24 atoms): 11 s on 4 vCPUs (Intel Xeon).", "r²SCAN single point, 5 runs (24 atoms): from 12 s (24 k-points, light settings) to 75 s (96 k-points) on 4 vCPUs, summing to 3.6 min.", "r²SCAN relaxation (24 atoms, 32 k-points, 5 steps): 48 s on 4 vCPUs (Intel Xeon 6975P-C).", "r²SCAN single point with band energies, 3 runs (24 atoms, 40 k-points): from 40 s (bands at 66 k-points) to 63 s (bands at 20 k-points) on 4 vCPUs, summing to 2.7 min.", "Together these used 29 vCPU-minutes."]}}